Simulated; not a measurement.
{"material": "amorphous Al₀.₅Si₀.₅O₁.₀₇N₀.₄₆ on GaN", "family": "amorphous insulators on GaN and silicon carbide", "design": {"channel": "GaN", "host": "Al", "guest": "Si", "share": 0.5, "nitrogen": 0.3}, "what": "one cell of amorphous Al₀.₅Si₀.₅O₁.₀₇N₀.₄₆", "formula": "Al25N23O53Si25", "method": "Quenched from the melt with the learned potential PET-MAD, which also gave the vibrations, and relaxed with its cell in r²SCAN (our DFT code). The gap with vibrations is from one snapshot, so its difference from the gap at rest is noisy. A gap is at Γ. It passes over one filled level for every 20 anions, and up to as many empty ones that are spread over fewer than ten atoms. The optical permittivity is from r²SCAN in VASP.", "check_against_measurements": {"summary": "Barriers for holes were compared with 18 photoemission values from three groups, mostly of simple oxides on GaN. A change of insulator within one group's values was 0.63 eV off, against 1.03 eV for predicting no change, but among the metal oxides alone it was hardly better than predicting no change. Barriers for electrons failed the same check (1.6 eV off, no better than no change), and oxynitrides, the interface's own dipole and the other properties are unchecked.", "properties": {"barrier for holes": {"bar": "missed, with an error in a change of 0.63 eV, where 0.5 was allowed and predicting no change gives 1.03", "least_change_taken_as_resolved": "0.65 eV"}}, "failed": {"barrier for electrons": "an error in a change of 1.63 eV, against a bar of 0.50 and 1.60 for predicting no change"}}, "known_limit": "Against 12 measured cases on GaN and SiC, ten of this method's conduction edges were within about 0.8 eV, as often high as low. MgO's was about 3 eV too low, and that of an oxide of Al and Ti 1.5 eV too high. So a change in the barrier for electrons between insulators was no better than predicting none.", "caveats": ["By our own rule, a cell is partly crystallised if its cations' strongest Bragg peak is over half a perfect crystal's. Glassy ones have 0.15 to 0.4 of it, and some lie between.", "The hybrid's gaps of these glasses can miss those of real films by about 2 eV either way. Silica's is 9.9 eV against a measured 8.9 (Afanas'ev and Stesmans, 2000), and MgO's barriers on GaN are 2.3 eV for holes and 0.1 for electrons, against a measured 1.2 and 2.8 (Supardan and colleagues, 2019)."], "quench_ps": 13.8, "partly_crystallised": false, "density_g_cm3": 2.49, "optical_permittivity_zz": 2.703, "gap_ev": {"r2scan": 3.994, "hse06": 4.92, "dielectric_dependent_pbe0": 6.761, "dielectric_dependent_pbe0_with_vibrations": 6.432}, "cations": {"Al": {"anions_around": 4.32, "median_bond_angstrom": 1.837}, "Si": {"anions_around": 3.96, "median_bond_angstrom": 1.679}}, "largest_force_left_ev_angstrom": 0.046, "structure_from_learned_potential": {"lattice_angstrom": [[11.946, 0.0, 0.0], [0.0, 11.946, 0.0], [0.0, 0.0, 11.946]], "sites_fractional": [["Si", 0.6903, 0.3911, 0.3086], ["O", 0.7631, 0.3737, 0.7592], ["N", 0.0344, 0.1223, 0.8923], ["O", 0.0433, 0.9085, 0.7907], ["N", 0.6378, 0.4924, 0.3841], ["O", 0.5183, 0.5211, 0.0042], ["O", 0.1312, 0.3115, 0.815], ["Si", 0.1788, 0.9925, 0.5421], ["N", 0.7968, 0.9664, 0.778], ["O", 0.9368, 0.336, 0.9336], ["O", 0.4127, 0.4375, 0.1773], ["N", 0.65, 0.1756, 0.8085], ["N", 0.5522, 0.396, 0.8131], ["N", 0.3954, 0.967, 0.0359], ["Al", 0.4012, 0.724, 0.5366], ["O", 0.4575, 0.2582, 0.6627], ["Si", 0.4298, 0.9557, 0.5696], ["Al", 0.5087, 0.1459, 0.7414], ["Si", 0.9571, 0.3222, 0.5838], ["Si", 0.0237, 0.4132, 0.0145], ["O", 0.2236, 0.9855, 0.8679], ["Si", 0.5103, 0.9031, 0.9828], ["Si", 0.4631, 0.4379, 0.9141], ["Al", 0.1185, 0.0425, 0.7819], ["Si", 0.7614, 0.8456, 0.7017], ["Si", 0.1037, 0.5404, 0.6152], ["Al", 0.5151, 0.5032, 0.4934], ["O", 0.1165, 0.4817, 0.9447], ["O", 0.0892, 0.1947, 0.2934], ["Al", 0.1411, 0.869, 0.9173], ["Al", 0.9976, 0.2549, 0.8223], ["Al", 0.9151, 0.9863, 0.884], ["O", 0.9443, 0.2449, 0.6916], ["O", 0.4127, 0.4455, 0.4051], ["Si", 0.9206, 0.4851, 0.2431], ["Si", 0.671, 0.3124, 0.8379], ["Al", 0.5939, 0.28, 0.0766], ["N", 0.8945, 0.1087, 0.3555], ["O", 0.2595, 0.3378, 0.2815], ["O", 0.2956, 0.7705, 0.4403], ["Si", 0.0201, 0.1511, 0.408], ["N", 0.3114, 0.9897, 0.4985], ["Al", 0.9516, 0.7293, 0.3003], ["N", 0.8316, 0.3832, 0.2845], ["Si", 0.1917, 0.4281, 0.8388], ["O", 0.4473, 0.8064, 0.8879], ["Al", 0.3291, 0.0567, 0.9397], ["N", 0.2585, 0.1872, 0.9901], ["O", 0.6375, 0.7761, 0.321], ["N", 0.4996, 0.0153, 0.672], ["Si", 0.4943, 0.3846, 0.6803], ["Al", 0.0042, 0.8218, 0.6644], ["O", 0.0088, 0.4449, 0.6136], ["Al", 0.3577, 0.6692, 0.1975], ["Al", 0.7358, 0.3837, 0.6196], ["N", 0.5805, 0.9712, 0.8832], ["O", 0.9424, 0.9255, 0.5727], ["O", 0.0891, 0.3026, 0.0812], ["O", 0.8361, 0.3461, 0.5294], ["Si", 0.0414, 0.8716, 0.1159], ["O", 0.5994, 0.4047, 0.5871], ["O", 0.2903, 0.6712, 0.6194], ["Al", 0.7488, 0.0907, 0.0956], ["Si", 0.8474, 0.8851, 0.4914], ["O", 0.4064, 0.1574, 0.8548], ["O", 0.2601, 0.9812, 0.2649], ["O", 0.1648, 0.5445, 0.4886], ["O", 0.0297, 0.2543, 0.4916], ["Al", 0.3471, 0.8954, 0.3695], ["Al", 0.6067, 0.8077, 0.4663], ["O", 0.9918, 0.7596, 0.1634], ["O", 0.0645, 0.6744, 0.617], ["O", 0.9962, 0.9019, 0.9896], ["O", 0.3745, 0.6081, 0.8295], ["O", 0.643, 0.7951, 0.7405], ["Si", 0.5228, 0.5056, 0.1406], ["O", 0.2214, 0.7558, 0.8793], ["O", 0.7982, 0.9909, 0.1882], ["Al", 0.3119, 0.9059, 0.1435], ["O", 0.8732, 0.7673, 0.7075], ["Si", 0.6984, 0.043, 0.8521], ["N", 0.8834, 0.8594, 0.3595], ["O", 0.4928, 0.9063, 0.4495], ["Si", 0.1214, 0.1732, 0.0094], ["O", 0.8292, 0.2142, 0.1339], ["O", 0.6732, 0.2562, 0.3233], ["O", 0.102, 0.0432, 0.432], ["Si", 0.3554, 0.2626, 0.93], ["N", 0.0574, 0.4635, 0.2875], ["Si", 0.3397, 0.4453, 0.2944], ["O", 0.4323, 0.8286, 0.6371], ["N", 0.3274, 0.3959, 0.8833], ["Al", 0.8146, 0.2291, 0.2866], ["N", 0.5283, 0.666, 0.4799], ["O", 0.1155, 0.0837, 0.1055], ["Al", 0.5259, 0.8811, 0.7576], ["O", 0.6224, 0.4055, 0.1658], ["O", 0.1371, 0.8623, 0.5744], ["N", 0.3944, 0.8166, 0.2375], ["O", 0.4698, 0.3114, 0.9985], ["N", 0.1947, 0.5112, 0.7237], ["O", 0.5857, 0.8435, 0.0771], ["O", 0.1502, 0.0722, 0.6469], ["O", 0.1746, 0.866, 0.0797], ["Al", 0.545, 0.7878, 0.2023], ["Al", 0.5969, 0.6299, 0.3424], ["N", 0.7269, 0.8585, 0.5504], ["Si", 0.8895, 0.981, 0.2845], ["Al", 0.1391, 0.0586, 0.2465], ["O", 0.6153, 0.1433, 0.0993], ["Al", 0.1244, 0.3319, 0.24], ["O", 0.344, 0.6817, 0.0479], ["N", 0.267, 0.5718, 0.2802], ["N", 0.9219, 0.4602, 0.0978], ["Si", 0.142, 0.5646, 0.3481], ["O", 0.0188, 0.9611, 0.2239], ["O", 0.7034, 0.3293, 0.9751], ["Si", 0.3255, 0.5694, 0.7031], ["N", 0.5201, 0.6288, 0.2057], ["Si", 0.3441, 0.7134, 0.9168], ["Al", 0.8333, 0.339, 0.0513], ["O", 0.7947, 0.0593, 0.9593], ["N", 0.4222, 0.4952, 0.6364], ["Al", 0.1736, 0.7272, 0.5156], ["O", 0.0822, 0.6909, 0.3725], ["O", 0.8775, 0.6063, 0.2863]]}, "structure_after_r2scan": {"lattice_angstrom": [[12.047, 0.139, -0.348], [0.139, 11.899, -0.161], [-0.348, -0.161, 11.86]], "sites_fractional": [["Si", 0.6932, 0.3935, 0.3104], ["O", 0.7486, 0.3643, 0.765], ["N", 0.0344, 0.1247, 0.8896], ["O", 0.0463, 0.9096, 0.7882], ["N", 0.6449, 0.491, 0.3954], ["O", 0.5127, 0.5175, 0.0028], ["O", 0.1231, 0.3156, 0.808], ["Si", 0.1803, 0.9952, 0.5465], ["N", 0.7942, 0.9677, 0.7762], ["O", 0.9315, 0.337, 0.928], ["O", 0.3979, 0.4435, 0.1658], ["N", 0.6385, 0.1732, 0.8162], ["N", 0.5379, 0.3957, 0.8123], ["N", 0.4003, 0.9662, 0.0394], ["Al", 0.4008, 0.7173, 0.5415], ["O", 0.447, 0.2509, 0.6555], ["Si", 0.4301, 0.9504, 0.5781], ["Al", 0.4981, 0.1455, 0.7451], ["Si", 0.95, 0.3314, 0.5803], ["Si", 0.0189, 0.4162, 0.011], ["O", 0.2243, 0.9841, 0.8732], ["Si", 0.5165, 0.9013, 0.9911], ["Si", 0.4461, 0.4694, 0.8914], ["Al", 0.1189, 0.043, 0.7839], ["Si", 0.7656, 0.8464, 0.6961], ["Si", 0.099, 0.5447, 0.6114], ["Al", 0.5194, 0.4983, 0.4902], ["O", 0.1084, 0.4838, 0.9435], ["O", 0.0905, 0.1989, 0.2956], ["Al", 0.1461, 0.8674, 0.9156], ["Al", 0.9937, 0.2571, 0.8178], ["Al", 0.9178, 0.9918, 0.8812], ["O", 0.9373, 0.2512, 0.6841], ["O", 0.4215, 0.4383, 0.3946], ["Si", 0.9195, 0.4889, 0.2396], ["Si", 0.6579, 0.3118, 0.8436], ["Al", 0.5955, 0.2735, 0.0809], ["N", 0.9001, 0.1122, 0.3517], ["O", 0.2603, 0.3353, 0.2744], ["O", 0.2947, 0.7679, 0.4425], ["Si", 0.0239, 0.1577, 0.4072], ["N", 0.3103, 0.9868, 0.5072], ["Al", 0.9553, 0.7333, 0.2937], ["N", 0.8306, 0.3905, 0.2784], ["Si", 0.185, 0.4298, 0.8397], ["O", 0.4544, 0.7987, 0.8926], ["Al", 0.3314, 0.0602, 0.9428], ["N", 0.2583, 0.1925, 0.9887], ["O", 0.6349, 0.7687, 0.3305], ["N", 0.5049, 0.0101, 0.6815], ["Si", 0.4849, 0.3768, 0.6732], ["Al", 0.0055, 0.8246, 0.6606], ["O", 0.0022, 0.4545, 0.6106], ["Al", 0.3547, 0.6651, 0.2011], ["Al", 0.7275, 0.3729, 0.6228], ["N", 0.5915, 0.96, 0.8945], ["O", 0.9395, 0.9313, 0.5726], ["O", 0.0882, 0.3052, 0.0788], ["O", 0.8256, 0.356, 0.529], ["Si", 0.0472, 0.872, 0.1133], ["O", 0.5898, 0.3942, 0.5872], ["O", 0.2893, 0.6738, 0.6237], ["Al", 0.7631, 0.0916, 0.092], ["Si", 0.8462, 0.8878, 0.4857], ["O", 0.3994, 0.1572, 0.854], ["O", 0.266, 0.9848, 0.2684], ["O", 0.1637, 0.5405, 0.4905], ["O", 0.0248, 0.2653, 0.4895], ["Al", 0.3454, 0.8926, 0.3748], ["Al", 0.6034, 0.8028, 0.4733], ["O", 0.9996, 0.7616, 0.1598], ["O", 0.0648, 0.6807, 0.6113], ["O", 0.9997, 0.9035, 0.9854], ["O", 0.3846, 0.5955, 0.8331], ["O", 0.6511, 0.7925, 0.7304], ["Si", 0.5127, 0.5, 0.1384], ["O", 0.2298, 0.7546, 0.8719], ["O", 0.8151, 0.9845, 0.1743], ["Al", 0.3174, 0.9095, 0.1457], ["O", 0.8793, 0.7695, 0.7027], ["Si", 0.6965, 0.0419, 0.8536], ["N", 0.8885, 0.8641, 0.3558], ["O", 0.4892, 0.902, 0.4581], ["Si", 0.1251, 0.1754, 0.0087], ["O", 0.8417, 0.2155, 0.1317], ["O", 0.6847, 0.258, 0.3236], ["O", 0.1065, 0.0494, 0.4338], ["Si", 0.3578, 0.2669, 0.9376], ["N", 0.0569, 0.4642, 0.2869], ["Si", 0.3377, 0.4432, 0.2868], ["O", 0.4346, 0.8237, 0.644], ["N", 0.3218, 0.3982, 0.8862], ["Al", 0.8216, 0.2346, 0.2828], ["N", 0.5271, 0.6614, 0.485], ["O", 0.1237, 0.0871, 0.1052], ["Al", 0.5345, 0.8755, 0.7634], ["O", 0.6123, 0.4025, 0.1734], ["O", 0.1358, 0.8669, 0.5726], ["N", 0.3929, 0.8131, 0.2421], ["O", 0.4685, 0.294, 0.0136], ["N", 0.191, 0.5154, 0.7254], ["O", 0.5854, 0.8353, 0.089], ["O", 0.1511, 0.076, 0.652], ["O", 0.1792, 0.8639, 0.0787], ["Al", 0.5407, 0.78, 0.2087], ["Al", 0.5966, 0.6245, 0.3491], ["N", 0.7311, 0.8583, 0.5445], ["Si", 0.9001, 0.983, 0.2809], ["Al", 0.1446, 0.0633, 0.2481], ["O", 0.6306, 0.1382, 0.104], ["Al", 0.123, 0.3323, 0.2376], ["O", 0.3459, 0.6774, 0.0479], ["N", 0.2638, 0.5714, 0.282], ["N", 0.9202, 0.4628, 0.0944], ["Si", 0.1428, 0.5636, 0.3489], ["O", 0.0294, 0.9631, 0.2245], ["O", 0.6983, 0.3305, 0.9813], ["Si", 0.3188, 0.5634, 0.6966], ["N", 0.5153, 0.6224, 0.2108], ["Si", 0.3511, 0.7141, 0.9201], ["Al", 0.8345, 0.3398, 0.049], ["O", 0.8023, 0.0667, 0.9546], ["N", 0.4122, 0.4895, 0.6293], ["Al", 0.1737, 0.7317, 0.5145], ["O", 0.0847, 0.6928, 0.3739], ["O", 0.8794, 0.6132, 0.28]]}, "run_times": ["r²SCAN and HSE06 on the channel's crystal in our DFT code (4 atoms): 11 s on 16 vCPUs (Intel Xeon).", "melt, quench and vibrations of the glass with PET-MAD, 6 runs (126 atoms): 1,967 to 2,327 s each on 4 vCPUs (Intel Xeon).", "r²SCAN relaxation of the glass in our DFT code, 6 runs (126 atoms): 115 to 253 s each on 16 vCPUs (AMD EPYC, Intel Xeon).", "levels of the glass in our DFT code, once with HSE06 and twice with dielectric-dependent PBE0, 6 runs (126 atoms): 173 to 290 s each on 16 vCPUs (AMD EPYC, Intel Xeon).", "melt and quench of the insulator on the channel with PET-MAD, 10 runs (307 atoms): 826 to 2,222 s each on 16 vCPUs (AMD EPYC, Intel Xeon).", "r²SCAN relaxation of the stack in our DFT code, 10 runs (397 atoms): 378 to 1,148 s each on 16 vCPUs (Intel Xeon)."]}